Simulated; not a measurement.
{"subject": "a clean grain boundary", "material": "Ag (fcc)", "boundary": "Σ3 (112)[1-10] symmetric tilt boundary", "method": "Plane-wave PAW DFT in our DFT code, at 0 K, without vibrations or spin–orbit coupling. The cell is a periodic bicrystal of 34 atoms, with two equivalent boundaries about 14 Å apart. r²SCAN relaxed its atoms (to 0.01 eV/Å, from a shaken start in place of the program's test for saddles) and its third vector, with the other two held at r²SCAN's bulk lattice. The boundary's energy is the bicrystal's excess over the perfect crystal, on the same k-points in the plane. The work of separation is the energy to part one boundary into two faces in the same repeat, so it has no plastic work and no larger reconstruction. The faces are as the cut leaves them, and may keep part of the boundary. r²SCAN relaxed the faces on a coarser mesh, and their energy is on the bicrystal's. The values in PBEsol and RPBE are single points on r²SCAN's structures, scaled evenly to each method's own bulk volume. The bicrystal's mesh has 156 k-points, a Gaussian smearing of 0.15 eV is extrapolated to none, and the smooth cutoff's middle is 450 eV in r²SCAN, 450 eV in PBEsol and 450 eV in RPBE. The search for lower electronic states was on for these energies.", "search": "Potentials only proposed the structures. 12,169 trials, many with annealing, varied the grains' slide and the boundary's number of atoms, in repeats of up to 4 coincidence cells. Most ran on the learned potential NEP89, and the learned potential PET-MAD ranked the best. The first two searches, which were independent, did not end on the same energy. r²SCAN relaxed 6 candidates, and this is the lowest that ended soundly, or the simplest within 0.003 J/m² plus 0.7% of it. The cut is the weakest that the potential found among 15 flat and wavy ones.", "lab_check": "This sort missed its lab check, of clean boundaries in metals. The median of three of our higher-energy boundaries stood for a polycrystal. The energies were measured hot, and ours are at 0 K. Works of separation are unchecked.", "our_tests": "These are of samples from all our crystals. Of 62 boundaries searched again, about three times as long and from other seeds, 4 fell by 3 to 5% in energy and no other by over 1%. In 30, grains 1.7 times as thick changed the energy by 1.3% on average (at most 6.5%), and the excess volume by 0.03 Å (10% of its mean). Relaxing 13 again, with no symmetry and the program's own tolerances and test for saddles, left 12 within 0.5%, while one grain of the other transformed. On six, VASP's r²SCAN was within 3% of our DFT code's in the work of separation, and in the energy within 4%, or 0.003 J/m² for a twin of 0.02.", "doubts": ["Some of these results are doubtful; see the notes after them."], "geometry": {"relation": "The upper grain is the lower one turned by 180° about the boundary's normal.", "disorientation_deg": 60.0, "lower_grain's_directions": {"x": "[1-10]", "y": "[11-1]"}, "r²SCAN_lattice_constants_A": [4.105, 4.105, 4.105], "in_series": ["symmetric tilt about [1-10], at 70.5° (the tilt angle, which is 0° on (001))", "symmetric tilt about [-111], at 60.0° (the tilt angle, which is 0° on (110))", "the misorientation of the (111) twin, on other planes through [1-10], at 90.0° (the plane's inclination to (111))"]}, "boundary_energy_J_m2": {"r²SCAN": 0.365, "PBEsol": 0.437, "RPBE": 0.291}, "work_of_separation_J_m2": {"r²SCAN": 1.72, "PBEsol": 1.88, "RPBE": 1.0}, "agreement": "The methods agree on the sign of the boundary's energy, and span 40% of r²SCAN's value. The methods agree on the sign of the work of separation, and span 51% of r²SCAN's value.", "r²SCAN_plain_faces": {"about": "r²SCAN relaxed the perfect crystal's slab, 14 Å thick or more and in its smallest repeat, at the flat cut on this plane that the potential found weakest. Where the grains' planes differ, it's the mean of their two slabs. The work to those faces is the work of that cleaving less the boundary's energy.", "work_of_cleaving_the_perfect_crystal_J_m2": 2.08, "work_of_separation_to_those_faces_J_m2": 1.71}, "r²SCAN_form": {"about": "A bond joins atoms within 3.5 Å. An atom is disturbed if its nearest shells, of twelve or more atoms, lie, as a root mean square, over a tenth of the shortest bond from their places in either grain. A hole's radius is the distance from its middle to the nearest nucleus. Counts are for one boundary.", "excess_volume_A3_per_A2": 0.14, "repeat_in_coincidence_cells": 1, "repeat's_area_A2": 20.6, "the_boundary's_plane_is": "no mirror or glide plane", "disturbed_atoms_per_nm2": 43.6, "net_bonds_missing_per_nm2": 4.8, "bonds_cut_in_separation_per_nm2": 43.6, "shortest_distances_A": {"bicrystal": {"Ag–Ag": 2.78}, "bulk": {"Ag–Ag": 2.9}}, "roomiest_hole's_radius_A": {"bicrystal": 2.21, "bulk": 2.05}}, "r²SCAN_sites": {"about": "The 11 most disturbed of the boundary's unlike sites, and then the bulk's.", "columns": ["element", "height_over_the_boundary_A", "in_each_repeat", "bonds", "shortest_bond_A", "mean_bond_A", "voronoi_volume_A3", "bader_charge_e"], "rows": [["Ag", -0.09, 1, 11, 2.78, 2.89, 17.8, 0.0], ["Ag", -1.19, 1, 11, 2.81, 2.87, 17.6, -0.01], ["Ag", 1.13, 1, 12, 2.78, 2.89, 16.7, -0.02], ["Ag", -2.84, 1, 11, 2.78, 2.89, 17.8, 0.0], ["Ag", 1.1, 1, 12, 2.82, 2.97, 18.3, 0.01], ["Ag", -1.74, 1, 13, 2.89, 2.99, 18.2, 0.01], ["Ag", 3.48, 1, 11, 2.78, 2.84, 16.7, -0.02], ["Ag", 2.41, 1, 12, 2.84, 2.89, 17.2, 0.0], ["Ag", 3.83, 1, 13, 2.83, 3.0, 18.2, 0.01], ["Ag", 4.94, 1, 12, 2.83, 2.9, 17.3, 0.0], ["Ag", 5.87, 1, 12, 2.8, 2.89, 17.0, -0.01], ["Ag", "bulk", null, 12, 2.9, 2.9, 17.3, 0.0]]}, "r²SCAN_other_forms": [{"repeat_in_coincidence_cells": 1, "boundary_energy_J_m2": 0.368, "excess_volume_A3_per_A2": 0.23}], "r²SCAN_structure": {"about": "The relaxed bicrystal, in Cartesian Å. One boundary lies at z = 14.39, and the other at about 0.", "cell": [[2.903, 0.0, 0.0], [0.0, 7.11, 0.0], [0.0, 0.0, 28.771]], "atoms": ["Ag 0.00 4.78 1.10", "Ag 1.45 0.09 1.13", "Ag 1.45 2.68 2.41", "Ag 0.00 0.43 3.48", "Ag 1.45 5.14 3.83", "Ag 0.00 2.88 4.94", "Ag 1.45 0.52 5.87", "Ag 0.00 5.26 6.48", "Ag 1.45 2.92 7.47", "Ag 0.00 0.55 8.31", "Ag 1.45 5.28 9.03", "Ag 0.00 2.93 10.02", "Ag 1.45 0.57 10.76", "Ag 0.00 5.29 11.54", "Ag 1.45 2.97 12.65", "Ag 0.00 0.53 13.19", "Ag 0.00 4.88 14.29", "Ag 0.00 2.33 15.49", "Ag 1.45 7.02 15.51", "Ag 1.45 4.43 16.80", "Ag 0.00 6.68 17.86", "Ag 1.45 1.97 18.22", "Ag 0.00 4.23 19.33", "Ag 1.45 6.59 20.25", "Ag 0.00 1.85 20.86", "Ag 1.45 4.19 21.86", "Ag 0.00 6.56 22.69", "Ag 1.45 1.83 23.42", "Ag 0.00 4.18 24.41", "Ag 1.45 6.54 25.15", "Ag 0.00 1.82 25.93", "Ag 1.45 4.14 27.03", "Ag 0.00 6.58 27.58", "Ag 0.00 2.23 28.68"]}, "notes_on_the_results": {"doubts": ["Few or none of the search's random starts led straight to this form, so a lower one may well exist.", "A lower candidate was set aside, since its grains had distorted to their middles or its relaxation hadn't ended.", "With all its atoms free, the cleaved cell's thin grains or its second boundary changed, and r²SCAN's work of separation was 1.71 J/m². So the half of it around that boundary was held, which can leave the work a few per cent high.", "The grains are distorted even in their middles (an atom's neighbours lie up to 0.15 Å from their places), so the two boundaries interact. ", "Its other forms may differ from it only in their grains' thickness."]}, "run_times": ["search for the boundary's low forms, on the learned potential NEP89 (in LAMMPS) and the learned potential PET-MAD, 4 runs: 831 to 1,051 s each on 16 vCPUs (AMD EPYC, Intel Xeon).", "r²SCAN relaxation of the bulk, in our DFT code (1 atoms): 17 s on 16 vCPUs (AMD EPYC).", "r²SCAN relaxation of one form of the boundary, with single points of it and of the perfect crystal, in our DFT code, 6 runs (30 to 34 atoms): 181 to 830 s each on 8 vCPUs (AMD EPYC, Intel Xeon).", "r²SCAN single points of the bicrystal and the perfect crystal, in our DFT code, 2 runs (32 to 34 atoms): 551 to 572 s each on 16 vCPUs (AMD EPYC, Intel Xeon).", "search for the weakest cut, on the learned potential PET-MAD, 2 runs (34 atoms): 55 to 66 s each on 16 vCPUs (AMD EPYC).", "r²SCAN relaxation and single point of the cleaved cell, in our DFT code, 3 runs (34 atoms): 249 to 429 s each on 16 vCPUs (AMD EPYC, Intel Xeon).", "PBEsol relaxation of the bulk, in our DFT code (1 atoms): 20 s on 16 vCPUs (AMD EPYC).", "PBEsol single points of the bicrystal and the perfect crystal, in our DFT code (17 atoms): 391 s on 8 vCPUs (AMD EPYC).", "PBEsol single point of the cleaved cell, in our DFT code (34 atoms): 299 s on 16 vCPUs (Intel Xeon).", "RPBE relaxation of the bulk, in our DFT code (1 atoms): 13 s on 16 vCPUs (AMD EPYC).", "RPBE single points of the bicrystal and the perfect crystal, in our DFT code (17 atoms): 478 s on 8 vCPUs (AMD EPYC).", "RPBE single point of the cleaved cell, in our DFT code (34 atoms): 96 s on 16 vCPUs (AMD EPYC).", "search for the perfect crystal's weakest flat cut, on the learned potential PET-MAD (17 atoms): 17 s on 8 vCPUs (Intel Xeon).", "r²SCAN relaxation and single point of the cleaved cell, in our DFT code (17 atoms): 211 s on 8 vCPUs (AMD EPYC 9755)."]}